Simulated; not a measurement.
{"formula": "GeB2O3F2", "space_group": "P31m", "property": "relaxed structure and formation energy", "method": {"name": "r²SCAN+rVV10", "program": "dft", "known_error": "On layered crystals in our tests, it missed measured formation enthalpies by 0.08 eV per atom and volumes by 1.9% on average. Its competing phases and elements may have used one too. Put on one zero, their energies agreed within 0.13 meV per atom in nine of ten, but about one magnetic run in fifty ended in another state."}, "notes": ["A learned potential took the relaxation's first steps, and DFT finished it. No distortion of lower symmetry was looked for, except any that an order of spins or orbitals brings, so the crystal may be unstable against one.", "The hull is built from a list of measured and predicted phases of these elements, in the same method. Most of those were relaxed by a learned potential and then loosely by DFT, which in a few left the potential's cell as it was.", "Our list of phases has no other structure of this formula, so none was compared.", "The gap in r²SCAN+rVV10 is typically 20 to 30% too narrow, by our tests."], "values": {"formation_energy_eV_per_atom": -2.471, "energy_above_hull_meV_per_atom": 0, "cohesive_energy_eV_per_atom": 5.84, "band_gap_eV": 5.66, "gap_is_direct": false, "least_direct_gap_eV": 5.82, "density_g_per_cm3": 3.89, "volume_Å3_per_atom": 9.61, "magnetic_order": "none", "dimensions_of_bonding": 2, "is_polar": true, "nearest_neighbours_Å": {"B–F": 1.39, "B–O": 1.48, "Ge–O": 2.05}, "neighbours": {"Ge": "3 O at 2.05 Å [GeO₃ trigonal pyramid]", "B": "1 F at 1.39 Å and 3 O at 1.48 Å", "O": "2 B at 1.48 Å (119° apart) and 1 Ge at 2.05 Å", "F": "1 B at 1.39 Å"}, "lowest_mixture_of_other_formulas": [{"formula": "BOF", "space_group": "Pca2_1", "share_of_atoms": 0.75, "formation_energy_eV_per_atom": -2.796, "structure_is_from": "our own calculations"}, {"formula": "GeO2", "space_group": "P4_2/mnm", "share_of_atoms": 0.188, "formation_energy_eV_per_atom": -1.903, "structure_is_from": "the Materials Project"}, {"formula": "Ge", "share_of_atoms": 0.062}], "energy_above_that_mixture_meV_per_atom": -18}, "structure": {"cell": {"a": 4.413, "c": 4.558}, "sites": [["Ge", "1a", 0, 0, 0], ["B", "2b", "1/3", "2/3", 0.3755], ["O", "3c", 0.3746, 0, 0.2661], ["F", "2b", "1/3", "2/3", 0.6815]], "relaxed_in": "r²SCAN+rVV10", "before_relaxation": {"source": "a guess, made by putting other elements into another crystal's structure, and relaxing or resizing it with learned potentials", "space_group": "P31m", "cell": {"a": 4.425, "c": 4.696}, "sites": [["Ge", "1a", 0, 0, 0], ["B", "2b", "1/3", "2/3", 0.3631], ["O", "3c", 0.3748, 0, 0.2545], ["F", "2b", "1/3", "2/3", 0.6587]]}}, "notes_on_the_results": {"notes": ["Through its 3 O, Ge shares corners with 6 B. Through its 3 O and 1 F, B shares corners with 3 Ge and 3 B (B–O–B 119°).", "The strongest bonds, judged by their lengths, form layers, and the shortest contact between those is Ge–F at 2.93 Å.", "The formation energy is relative to diamond Ge, α-rhombohedral B, O₂ molecules and F₂ molecules.", "The relaxed crystal is itself among the listed phases, one built by analogy with a form of SnB₂O₃F₂.", "No moments survive from a start with parallel spins.", "The band gap is indirect, from a point near k = (0.66, −0.33, 0.15) to M. The least direct gap lies at M. Here k is in the reciprocal axes of the conventional cell."]}, "run_times": {"relaxation_and_ground_state": ["The learned potential PET-MAD, first guess at the structure, which DFT may not use (8 atoms): 9 s on 4 vCPUs (AMD EPYC).", "r²SCAN+rVV10 single point (8 atoms, 5×5×5 k-mesh, spin-polarised): 7 s on 4 vCPUs (AMD EPYC).", "r²SCAN+rVV10 relaxation (8 atoms, 5×5×5 k-mesh, 8 steps): 7 s on 4 vCPUs (AMD EPYC).", "r²SCAN+rVV10 relaxation (8 atoms, 648 k-points, 2 steps): 7 s on 16 vCPUs (AMD EPYC).", "r²SCAN+rVV10 single point with band energies, 3 runs (8 atoms, 5×5×5 k-mesh): from 4 s (bands at 29 k-points) to 8 s (bands at 115 k-points) on 4 vCPUs (AMD EPYC), summing to 16 s.", "Together these used 4.5 vCPU-minutes."]}}